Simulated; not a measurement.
{"film": "amorphous InGaZnO₄ of low density (5.53 g/cm³)", "defect": "one H in an oxygen vacancy", "series": "Single H atoms in oxygen vacancies in amorphous InGaZnO₄ of low density (5.53 g/cm³), from site to site", "method": "Plane-wave PAW DFT in our DFT code, at the one k-point (¼, ¼, ¼) and at the film's own fixed lattice. r²SCAN found the structures, with the middle of a smooth cutoff at 330 eV in the searches and then at 540 eV. HSE06, DD-PBE0 and HISS are single points at those structures, at 510 eV. DD-PBE0 has 1/ε∞ = 0.292 of exact exchange, by the film's calculated ε∞, and HISS is a double range-separated hybrid. An even number of electrons was relaxed without spin, and then tested for a lower magnetic state in r²SCAN, but in the hybrids only at saddles with a narrow gap. \"HSE06, relaxed\" is no single point, but has each structure converged again in HSE06. At each charge DFT relaxed starting structures about the site, and for a full shell that stayed there a learned potential proposed more. The lowest form at the site was taken, which needn't be the lowest in the cell. Where hops were searched, it then settled, step by step, into any lower minimum that it reaches with its electrons kept, either over less than 0.2 eV or, if that minimum is no hop away, by a way no higher than its lowest hop. Values are for the settled form unless they say otherwise. Only forms with the H on metal were searched, and a hydroxyl beside trapped electrons may lie lower. Further electrons count as the defect's if a metal within 4.2 Å of the H has a good share of them, so their trap may be a new bond beside it. Some starts at −1 moved metals or an O by 1 to 3 Å to make room for one, and how fast such a form arises is unknown. The learned potential followed up only the first round of those starts, and only where that gave a new or lower form. A formation energy has the Fermi level at the conduction edge, counts O from ½O₂ and H from ½H₂ at rest, and has Kumagai and Oba's correction for a charge's images. A level (q/q′) is the Fermi level at which those charges tie. Levels are counted from the same method's conduction edge in the perfect cell, with its atoms at rest, so a negative one is in the gap and a positive one in the band. That edge is at Γ, from a 2×2×2 mesh. Electrons that spread over more than a quarter of the atoms are the band's, and give no value. Atoms' shares and charges, lengths and harmonic wavenumbers are r²SCAN's. A free energy adds the ideal gas and three modes for each atom that comes or goes, and no other change in the film's vibrations or edges. To see whether the glass itself had relaxed, each full shell's form was undone, with any missing O put back in the best of up to 25 holes. A form one hop away wasn't, and may include such a gain. It's the end of one of the lowest few hops, and others may end lower. In, Ga and Zn count as bonded to O within 2.65, 2.35 and 2.5 Å, and to H within 2.45, 2.2 and 2.25. A bond to O is broken or made if it passes that by 0.15 Å on both sides. Coordinates are in Å from the O, the vacant site, the H or the middle of two H.", "film's_making": "The film is modelled by 8 cubic, periodic and stoichiometric cells of 168 atoms, with no surface and no hydrogen of their own. A learned potential cooled each from a melt, at 10 K/ps from 1,900 to 700 K, in a swollen box that it then released, which left it less dense, with wider voids. r²SCAN relaxed the cells to zero pressure, though a cube keeps a shear stress of about 1 GPa, and aged them: it put a vacancy (neutral, and +2) or a proton at each O, or a hydride beside each metal atom, relaxed, undid that and relaxed again, and kept any form that was over 0.04 eV lower with no O–O or metal–metal bond. A wider search can still find lower ones. A sputtered or ALD film isn't made so, and its structure may differ.", "known_errors": "At 34 sites r²SCAN's search was repeated with twice the effort and another seed. Of their 60 forms, 49 kept their energy within 0.05 eV. Seven came out lower, by up to 0.4 eV (about 30% of r²SCAN's gap), and four higher, by up to 0.75. Forms in five compositions were relaxed again in cells eight times as large, in r²SCAN at the lower cutoff and with no new search. Some bare vacancies then gave their electrons to the band, and fell by 0.4 to 1.5 eV (30% of r²SCAN's gap or more), so the small cell can hold forms that a film wouldn't. They were all three neutral ones whose filled level lay within 0.3 eV of the conduction edge, three of 13 from there to 0.7, and seven of nine at +1 within 0.6, but none of 13 deeper forms. With electrons kept at the defect, 39 levels moved by 0.05 eV (root mean square; 4% of that gap), and 81 formation energies by 0.06, but 20 others, in which more than five atoms move over 0.5 Å, by 0.18 (15%). At the same structures, 16 r²SCAN levels differed in VASP by 0.04 eV, and 40 formation energies by 0.07 (root mean squares; 3 and 5% of the gap). From each method's conduction edge, 29 levels lay on average 0.57 eV higher in r²SCAN than in the RPA with G₀W₀'s edge, and 0.40 higher in HSE06 (19 and 14% of G₀W₀'s gap). DD-PBE0's and HISS's differed from the RPA's by 2 and 5% of it (root mean squares), though their gaps are 17% wider. Those tests were made before starts that rearrange the film were added at −1. With about twice the starts, that form's energy then stayed within 0.05 eV at 11 of 16 sites, fell at two, by up to 0.7 eV (about half of r²SCAN's gap), and rose at three, by up to 0.5. In cells eight times as large, 20 forms with two electrons trapped beside one H were relaxed again too. Five of the nine whose filled level lay over r²SCAN's conduction edge or within 0.3 eV of it gave them to the band, but none of 11 deeper ones. With their electrons kept, their levels moved by 0.05 eV (root mean square; 3% of r²SCAN's gap). ", "lab_check": "We found no measured thermodynamic level or formation energy of this defect in an amorphous film, so those and their trends with composition are unchecked. In crystalline ZnO, r²SCAN makes H on an O site a shallow donor, as is observed. Five of hydrogen's harmonic wavenumbers in crystalline ZnO and In₂O₃ were 5.3% from measured ones in r²SCAN (root mean square, with the stretches' anharmonicity taken out), which just misses our bar of 5%. This defect's two were 8% low and 5% high. HSE06's gap of amorphous InGaZnO₄ is 21% under measured ones, and DD-PBE0's and HISS's are 8 to 9% over.", "cell": {"atoms": "In24 Ga24 Zn24 O96", "side_Å": 12.94, "film's_density_g/cm³": 5.53}, "site": "cell 2, site 81 (In2Ga), an O that was chosen at random, apart from its cell's others", "that_O_in_the_perfect_film": {"its_metals_(and_how_many_O_each_has)": "Ga at 1.89 Å (4 O), In at 2.10 Å (5 O), In at 2.11 Å (6 O)", "Bader_charge_e": -1.31, "electron's_potential_energy_over_the_mean_at_O_eV": 0.03, "atoms_within_3.5_Å_xyz": "O 0.00 0.00 0.00; Ga 0.71 1.20 1.27; In -1.54 -1.40 0.28; In -0.29 0.97 -1.85; O 1.84 -0.07 2.03; O -1.58 2.33 -0.89; O -0.77 -2.54 -1.32; O -0.75 1.86 2.32; Ga 0.87 -2.13 -2.07; O 1.32 2.77 0.58; O -2.72 -0.25 1.52; O 1.87 -2.53 -0.55; O 0.73 -0.63 -3.09; O 1.44 2.06 -2.04; In 2.97 -1.30 0.73; O -2.22 0.20 -2.48; Zn -1.71 0.19 3.03"}, "cell's_gap_eV": {"r²SCAN": 1.25, "HSE06": 2.41, "DD-PBE0": 3.51, "HISS": 3.3, "HSE06, relaxed": 2.49}, "calculated_static_permittivity_in_the_correction": 11.0, "charges": [{"charge": "+1", "starting_structures": "27", "hydrogen_is": "H on metal", "hydrogen": [{"nearest_O_Å": 2.743, "its_metals": "In at 1.88 Å (4 O), In at 1.92 Å (4 O)", "Bader_charge_e": -0.43}], "from_the_chosen_site_Å": 0.34, "film's_change": {"furthest_move": "Ga by 1.00 Å", "move_over_0.5_Å": "1 Ga and 2 Zn", "bonds_broken": "3 Zn–O", "bonds_made": "1 Ga–O and 2 Zn–O"}, "atoms_within_3.5_Å_xyz": "H 0.00 0.00 0.00; In -0.10 1.08 -1.54; In -1.41 -1.26 0.32; O -0.66 -2.27 -1.39; O 1.83 0.16 2.13; O 1.91 -2.08 -0.34; O -2.38 0.07 1.59; O -1.34 2.47 -0.61; Ga 1.05 -1.89 -1.96; O -2.02 0.45 -2.31; O 0.93 -0.35 -2.94; Ga 1.37 1.96 2.16; O 1.58 2.25 -1.79; Zn -1.29 0.37 3.05; O -0.81 -2.92 1.53; In 3.15 -0.98 0.93; O -0.44 2.18 2.64", "H's_wavenumbers_cm⁻¹": [1381, 1000, 686], "formation_energy_eV": {"r²SCAN": 2.69, "HSE06": 2.7, "DD-PBE0": 3.18, "HISS": 3.21, "HSE06, relaxed": 2.74}, "of_which_the_images'_correction_in_r²SCAN_eV": 0.1, "to_add_for_a_free_energy_eV": {"for its O, against 0.2 bar of O₂": {"100 °C": -0.39}, "for its H, against 0.05 bar of H₂": {"100 °C": 0.31}, "note": "Those two gases can't be in equilibrium together. In H₂, water sets a far lower potential for O, which wasn't calculated."}}, {"charge": "0", "starting_structures": "10, of which 7 gave electrons to the conduction band", "hydrogen_is": "H on metal", "hydrogen": [{"nearest_O_Å": 2.333, "its_metals": "Zn at 1.82 Å (3 O), In at 1.85 Å (4 O)", "Bader_charge_e": -0.41}], "trapped_electrons": {"of_the_highest_filled_level": "In with 4 O has 29% (and gains 0.51 e), In with 4 O has 7% (and gains 0.28 e)", "closest_of_those_metals": "In–In at 3.10 Å, against 3.42 in the perfect film"}, "from_the_chosen_site_Å": 1.66, "film's_change": {"furthest_move": "Ga by 1.05 Å", "move_over_0.5_Å": "1 Ga and 2 Zn", "bonds_broken": "2 Zn–O", "bonds_made": "1 Ga–O and 2 Zn–O"}, "trapped_electrons'_Kohn–Sham_level_eV": {"r²SCAN": -0.11, "HSE06": -0.66, "DD-PBE0": -1.63, "HISS": -1.22, "HSE06, relaxed": -0.64}, "formation_energy_eV": {"r²SCAN": 4.18, "HSE06": 4.02, "DD-PBE0": 4.05, "HISS": 4.26, "HSE06, relaxed": 4.02}}, {"charge": "−1", "starting_structures": "71, of which 37 gave electrons to the conduction band, 4 went to another place or bonding and 2 trapped their charge elsewhere in the film", "hydrogen_is": "H on metal", "hydrogen": [{"nearest_O_Å": 2.445, "its_metals": "Zn at 1.72 Å (3 O), In at 1.96 Å (4 O)", "Bader_charge_e": -0.47}], "trapped_electrons": {"of_the_highest_filled_level": "In with 4 O has 26% (and gains 0.85 e), In with 4 O has 9% (and gains 0.40 e)", "closest_of_those_metals": "In–In at 2.81 Å, against 3.42 in the perfect film"}, "from_the_chosen_site_Å": 2.22, "film's_change": {"furthest_move": "Ga by 1.03 Å", "move_over_0.5_Å": "1 Ga, 2 Zn and 1 In", "bonds_broken": "2 Zn–O", "bonds_made": "1 Ga–O and 2 Zn–O"}, "atoms_within_3.5_Å_xyz": "H 0.00 0.00 0.00; Zn -1.02 1.10 0.84; In -1.11 -0.29 -1.58; O -0.80 -2.24 -0.57; O 2.18 1.14 0.06; Zn 1.63 0.21 1.97; O -0.11 0.81 2.51; O -2.45 0.90 -0.42; O -0.36 3.01 0.47; Ga 1.45 2.85 0.03; In 0.23 -2.90 1.35; O 1.74 -1.69 2.11; Zn 0.81 -2.70 -1.81; In 3.22 -0.16 -1.23", "H's_wavenumbers_cm⁻¹": [1286, 1146, 659], "trapped_electrons'_Kohn–Sham_level_eV": {"r²SCAN": -0.13, "HSE06": -0.74, "DD-PBE0": -1.71, "HISS": -1.27, "HSE06, relaxed": -0.78}, "formation_energy_eV": {"r²SCAN": 4.39, "HSE06": 3.97, "DD-PBE0": 3.54, "HISS": 3.87, "HSE06, relaxed": 3.94}, "of_which_the_images'_correction_in_r²SCAN_eV": 0.13, "to_add_for_a_free_energy_eV": {"for its O, against 0.2 bar of O₂": {"100 °C": -0.39}, "for its H, against 0.05 bar of H₂": {"100 °C": 0.31}, "note": "Those two gases can't be in equilibrium together. In H₂, water sets a far lower potential for O, which wasn't calculated."}}], "level_(+1/−1)_from_the_conduction_edge_eV": {"r²SCAN": 0.85, "HSE06": 0.63, "DD-PBE0": 0.18, "HISS": 0.33, "HSE06, relaxed": 0.6}, "stable_charge_at_the_conduction_edge,_before_any_hop": {"r²SCAN": "+1", "HSE06": "+1", "DD-PBE0": "+1", "HISS": "+1", "HSE06, relaxed": "+1"}, "those_methods_agree_on_it": true, "formation_energy_of_this_site's_vacancy_with_no_H,_before_any_settling_elsewhere,_by_charge_eV": {"+2": {"r²SCAN": 3.17, "HSE06": 3.4, "DD-PBE0": 4.39, "HISS": 4.43, "HSE06, relaxed": 3.46}, "0": {"r²SCAN": 2.75, "HSE06": 2.49, "DD-PBE0": 2.54, "HISS": 2.72, "HSE06, relaxed": 2.5}}, "energy_of_filling_it_from_H₂,_for_each_H,_with_electrons_at_the_conduction_edge_eV": {"from charge 0 to +1": {"r²SCAN": -0.07, "HSE06": 0.21, "DD-PBE0": 0.63, "HISS": 0.49, "HSE06, relaxed": 0.24}, "from charge +2 to +1": {"r²SCAN": -0.48, "HSE06": -0.7, "DD-PBE0": -1.21, "HISS": -1.22, "HSE06, relaxed": -0.73}}, "notes": ["At charge 0, in r²SCAN, the highest filled level lies over the conduction edge or within 0.6 eV of it, so in a larger cell the band may take its electrons.", "At charge −1, in r²SCAN, the highest filled level lies over the conduction edge or within 0.3 eV of it, so in a larger cell the band may take its electrons."], "note_on_the_runs": "A run of rough relaxations has up to four, with the time of all and the steps of the longest.", "run_times": ["rough r²SCAN relaxations of a search, in our DFT code, 14 runs (168 atoms): 52 to 417 s each on 8 vCPUs (AMD EPYC, Intel Xeon).", "relaxations with a learned potential, and not DFT, 2 runs (168 atoms): 7 s each on one shared H100.", "rough r²SCAN relaxations of a search, in our DFT code, 40 runs (168 atoms): 111 to 3,226 s each on 4 vCPUs (AMD EPYC, Intel Xeon).", "r²SCAN relaxation and single point, in our DFT code, 5 runs (168 atoms): 222 to 1,001 s each on 8 vCPUs (AMD EPYC, Intel Xeon).", "single points in HSE06, DD-PBE0, HISS, with the search for lower states, in our DFT code, 2 runs (168 atoms): 47 to 53 s each on one H200.", "HSE06 relaxation and single point, in our DFT code, 2 runs (168 atoms): 19 to 20 s each on one H200.", "r²SCAN force constants by finite differences, in our DFT code, 3 runs (168 atoms): 188 to 313 s each on 8 vCPUs (AMD EPYC).", "single points in HSE06, DD-PBE0, HISS, with the search for lower states, in our DFT code, 2 runs (168 atoms): 39 to 124 s each on one H100.", "HSE06 relaxation and single point, in our DFT code, 2 runs (168 atoms): 23 to 53 s each on one H100.", "the molecule O₂ in each method, in our DFT code (2 atoms): 229 s on 8 vCPUs (AMD EPYC).", "the molecule H₂ in each method, in our DFT code (2 atoms): 53 s on one H200.", "single points in r²SCAN, HSE06, DD-PBE0, HISS, with the search for lower states, in our DFT code (168 atoms): 119 s on one H200.", "single points in HSE06, with the search for lower states, in our DFT code (168 atoms): 36 s on one H200."]}